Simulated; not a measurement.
{"property": "capture of carriers at a defect's level", "host": "crystalline InGaZnO₄, with Ga and Zn ordered in rows", "formula": "InGaZnO4", "space_group": "P2/m", "defect": "Hf on a site of In next to a vacancy of Ga", "symbol": "Hf_In–v_Ga", "level": "(+1/0)", "lies_on": "site 2 of In's 2 kinds (6 O at a mean 2.19 Å in the crystal)", "method": "Every value is calculated by DFT, and not measured, in our plane-wave PAW DFT code. Each is under its method's name: the screened hybrid HSE06; DD-r²SCAN, which is r²SCAN with a share of 1/ε∞ = 0.247 of unscreened exact exchange; the middle-range hybrid HISS; or plain r²SCAN, whose gap is too narrow. The cell has 168 sites, on r²SCAN's lattice, with one mean-value k-point and smooth cutoffs centred on 510 eV (HSE06 and HISS) and 540 eV (DD-r²SCAN and r²SCAN). Each charge's start came from a search of many sites, shapes and spins in r²SCAN and HSE06, on an earlier build. HSE06 relaxed those starts. To find two states that a downhill path joins, one charge's structure is then given the other charge and relaxed. Each method relaxed both states at those spins, and followed each along the line through the minima, with closed shells kept unpolarised. Lower electronic states were searched for at both minima's structures, and not at the other points. The points take a looser SCF tolerance than the default, which moved a test's energy by under 0.2 meV. Where the carrier leaves its orbital on the defect, the difference of the two curves is extended as a straight line. Levels have Kumagai and Oba's correction (Phys. Rev. B 89, 195205), and count from that method's own band edges. The ions beyond the cell are added, as a second vibration that a point charge displaces, to the relaxation energies, Huang–Rhys factors, light, barriers and cross-sections. Cross-sections follow Alkauskas, Yan and Van de Walle (Phys. Rev. B 90, 075202), on each method's anharmonic curves. All take HSE06's electron–phonon coupling with the bands within 26 meV of the edge, uncorrected for the cell's charge, and a point charge's Sommerfeld factor at HSE06's harmonic mean mass. That analysis is by our own code. There is no spin–orbit coupling, dispersion term, vibrational entropy or narrowing of the gap by vibrations.", "lab_check": {"result": "This kind missed most of the marks that were set before it was compared with measurements. Only its levels passed. The figures are HSE06's, mostly for Si, Ge and GaN, and no gate oxide or silicon nitride was checked.", "levels": "Passed in HSE06 and DD-r²SCAN, and missed in the other two. 55 of 57 were found, and missed by 0.13 eV on average (10% of the gap), and by up to 0.67. DD-r²SCAN's missed by 0.13, HISS's by 0.18 and r²SCAN's by 0.28. Differences within a host missed by 0.14 eV, which is 90% of their mean size, though those over 0.2 eV had the right sign in 93% of pairs. The only three in oxides (Ga₂O₃ and ZnO) were all about 0.4 eV too shallow (34 to 71% of their depth). HSE06's gaps of GaN and AlN are 8% too narrow, and the other hybrids' 5 to 16% too wide. Oxides' gaps may be further off.", "relaxation_energies": "Missed. 20 were too large by 0.17 eV on average (53% of the measured mean), as an offset and not a factor, and the other hybrids' were larger still. In GaN about 0.07 eV of that comes from how the measured ones are defined. Changes within a host were good to 28%, and those over 0.1 eV had the right sign in 96% of pairs. Ten phonon energies were 37% too low, largely as they leave out the ions beyond the cell.", "light": "Missed. All 16 energies were too low, by 0.45 eV on average (17%; DD-r²SCAN's missed by 12% and HISS's by 11%) and by up to 1.3 in ZnO, though changes over 0.2 eV within a host all had the right sign. Ten widths in GaN were within 11% on average, but their order was unreliable.", "cross_sections": "Missed badly. 30 of 44 got a value. The 16 that release under three times their relaxation energy were off by a median factor of 10, and by up to 10⁵. The other 14 were off by a median factor of about 6,000, and by up to 10¹⁰ or more, nearly all too low, as were all 7 at attractive centres.", "barriers": "Missed. The cross-sections' own had a value for only 11, which missed by 0.02 eV on average, or as much as their size. Of the 16 classical barriers on the curves, 8 were under 0.1 eV, and the rest were 0.12 to 2.3 eV. So a high barrier or a small cross-section here doesn't show that the real capture is slow."}, "known_error": "A random sample, of 69 levels of 25 defects, was repeated in HSE06 in a cell about twice as large, at one k-point. In gaps over 2 eV the levels moved by 0.3% of the gap on average, the relaxation energies by 1.5% of their mean and the barriers by 5% of theirs. In narrower gaps those were 1.3%, 7% and 27%, the last mostly in a few cases. Cross-sections typically moved under twofold, but at worst by over 10⁵ (in Ge). By the later, fuller set of those repeats, about one in nine distances between the minima, and one in seven Huang–Rhys factors, moved by 10% or more. Searching 26 crossings in all coordinates changed their barriers by about 20% of their mean, and lowered 5 by over 0.1 eV. In a small cell, VASP's HSE06 repeated 172 sums of the two relaxation energies to 0.3% of their mean in the wider gaps, and to 0.5% in the narrower. In one more it ended in another electronic state, and was 55% higher. A barrier that rests on an extended curve is rough. Searching 61 defects again, with three times the random moves, found a lower state at 7 of their 183 stable charges (4%).", "definitions": "Q is the mass-weighted distance along the straight line from the higher charge's minimum (x = 0) to the lower's (x = 1). A charge's relaxation energy is its energy at the other's structure above its own minimum. Its phonon energy is from the cell's curvature along Q about that minimum, and its Huang–Rhys factor counts the phonons in its relaxation. A barrier on the curves is the least classical energy at which the two states meet, with the carrier at its band's edge. Tunnelling or a crossing off the line can make a real activation energy far lower, and a repulsive centre's field adds to it. Marcus's is (released − λ)²/4λ, for the mean relaxation energy λ, where the two are within twofold. A capture is inverted if it releases more than the final charge's relaxation energy. Light's energies are vertical ones, between the level and that band's edge. They're given where they lie in the gap and both charges keep the carrier on the defect, and don't show that it glows. A width is at half height, for a Gaussian. It takes one vibration along the line for all those in the cell, and so is narrower than they would give wherever soft and stiff ones both take part. A cross-section is for direct capture by many phonons alone, into one final structure, and is the coefficient over √(3kT/m), with the density-of-states mass. It leaves out capture through excited or hydrogen-like states, other vibrations, Auger capture and light, so a real one can be far larger. The carrier is taken to be in its band, though many oxides trap holes by themselves. A host's atom between the sites, with an empty site beside it, has sometimes just swung aside by about 1 Å, with its bonds whole. A small v is a vacancy.", "notes_with_values_in_HSE06_unless_they_name_another_method": ["Some of these results are doubtful; see the notes after them."], "band_gap_eV": {"HSE06": 3.02, "DD-r²SCAN": 4.08, "HISS": 4.04, "r²SCAN": 1.79}, "level_above_valence_band_eV": {"HSE06": 0.42, "DD-r²SCAN": 1.03, "HISS": 0.92, "r²SCAN": -0.13}, "distance_between_the_minima_u½Å": {"HSE06": 3.01, "DD-r²SCAN": 3.19, "HISS": 3.27, "r²SCAN": 1.04}, "longest_move_of_an_atom_Å": {"HSE06": 0.15, "DD-r²SCAN": 0.15, "HISS": 0.15, "r²SCAN": 0.06}, "part_of_each_relaxation_energy_from_ions_beyond_the_cell_eV": 0.26, "states": [{"charge": 1, "net_spin_μB": 1, "structure_in_HSE06": "One Hf lies 0.44 Å from a 6-fold site of In, with 7 O at 2.07 to 2.34 Å. A 5-fold site of Ga is empty, 3.31 Å from the Hf.", "relaxation_is_a_rough_one_from_an_extended_curve_in": "HSE06 and r²SCAN", "relaxation_energy_eV": {"HSE06": 0.8, "DD-r²SCAN": 0.98, "HISS": 1.15, "r²SCAN": 0.31}, "phonon_energy_meV": {"HSE06": 25, "DD-r²SCAN": 27, "HISS": 28, "r²SCAN": 18}, "Huang_Rhys_factor": {"HSE06": 26.0, "DD-r²SCAN": 31.0, "HISS": 36.0, "r²SCAN": 6.3}}, {"charge": 0, "net_spin_μB": 2, "structure_in_HSE06": "One Hf lies 0.53 Å from a 6-fold site of In, with 7 O at 1.99 to 2.42 Å. A 5-fold site of Ga is empty, 3.16 Å from the Hf.", "relaxation_energy_eV": {"HSE06": 1.05, "DD-r²SCAN": 1.26, "HISS": 1.37, "r²SCAN": 0.34}, "phonon_energy_meV": {"HSE06": 28, "DD-r²SCAN": 30, "HISS": 31, "r²SCAN": 25}, "Huang_Rhys_factor": {"HSE06": 31.0, "DD-r²SCAN": 37.0, "HISS": 39.0, "r²SCAN": 6.7}}], "electron_capture": {"reaction": "Hf_In–v_Ga(+1) + e⁻ → Hf_In–v_Ga(0)", "centre": "attractive", "energy_released_eV": {"HSE06": 2.6, "DD-r²SCAN": 3.06, "HISS": 3.12, "r²SCAN": 1.92}, "barrier_rests_on_an_extended_curve_in": "HSE06, DD-r²SCAN, HISS and r²SCAN", "barrier_on_the_curves_eV": {"HSE06": "0.4 to 0.6, by whether the extension is straight or follows the carrier's eigenvalue, whose 0.4 is usually the nearer"}, "Marcus's_barrier_eV": {"HSE06": 0.75, "DD-r²SCAN": 0.83, "HISS": 0.69, "r²SCAN": 1.98}, "emitted_light_eV": {"HSE06": 1.54, "DD-r²SCAN": 1.8, "HISS": 1.75, "r²SCAN": 1.58}, "its_width_at_0_K_eV": {"HSE06": 0.46, "DD-r²SCAN": 0.5, "HISS": 0.52, "r²SCAN": 0.34}, "absorbed_light_that_frees_the_carrier_eV": {"DD-r²SCAN": 4.04}, "doubts_on_the_cross_section": "An attractive centre often captures much faster through its hydrogen-like states.", "direct_multiphonon_cross_section_at_300_K_cm²": {"DD-r²SCAN": 7.5e-22, "HISS": 1.7e-21, "r²SCAN": "under 1e-24"}, "its_range_among_the_hybrids_in_decades": 0.4, "in_HSE06": {"coupling_eV_per_u½Å": 0.029, "coupling_taken_at": "Hf_In–v_Ga(+1)", "Sommerfeld_factor_at_300_K": 6.9}}, "hole_capture": {"reaction": "Hf_In–v_Ga(0) + h⁺ → Hf_In–v_Ga(+1)", "centre": "neutral", "energy_released_eV": {"HSE06": 0.42, "DD-r²SCAN": 1.03, "HISS": 0.92, "r²SCAN": -0.13}, "barrier_rests_on_an_extended_curve_in": "HSE06, DD-r²SCAN and HISS", "barrier_on_the_curves_eV": {"HSE06": 0.06, "DD-r²SCAN": 0.0, "HISS": 0.02}, "Marcus's_barrier_eV": {"HSE06": 0.07, "DD-r²SCAN": 0.0, "HISS": 0.02, "r²SCAN": 0.16}, "absorbed_light_that_frees_the_carrier_eV": {"HSE06": 1.48, "DD-r²SCAN": 2.29, "HISS": 2.29, "r²SCAN": 0.21}, "doubts_on_the_cross_section": "A value over 2.1e-14 cm² passes what s-wave scattering allows at 300 K, so it only shows that the capture is very fast.", "direct_multiphonon_cross_section_at_300_K_cm²": {"HSE06": 2.8e-15, "DD-r²SCAN": 2.2e-14, "HISS": 9.2e-15, "r²SCAN": 4.7e-18}, "its_range_among_the_hybrids_in_decades": 0.9, "in_HSE06": {"coupling_eV_per_u½Å": 0.024, "coupling_taken_at": "Hf_In–v_Ga(+1)", "Sommerfeld_factor_at_300_K": 1.0, "coefficient_at_300_K_cm³_per_s": 2.3e-08, "cross_section_cm²": {"150 K": 2.2e-15, "450 K": 3.1e-15}, "its_activation_energy_near_300_K_eV": 0.01}}, "agreement_between_methods": {"the_level_lies": {"in the gap's lower half": "HSE06, DD-r²SCAN and HISS", "outside the gap": "r²SCAN"}, "the_lower_barrier_on_the_curves_is": {"the hole's": "DD-r²SCAN, HISS and r²SCAN"}, "the_electron's_capture_is": {"inverted": "HSE06, DD-r²SCAN, HISS and r²SCAN"}, "the_hole's_capture_is": {"not inverted": "HSE06, HISS and r²SCAN", "inverted": "DD-r²SCAN"}, "range_of_λ_among_the_hybrids_as_percent_of_its_mean": 30}, "atoms_in_HSE06": {"orbital_that_takes_the_carrier": "By Löwdin's projections at x = 0.5 and one k-point, which can make like atoms differ, it has 55% on O1 (mostly p), 16% on O6 (mostly p), 7% on O11 (mostly p) and 5% on O7 (mostly p), and 2% on the half of the atoms that is furthest from the defect.", "bonds_and_near_distances_that_change_most_Å_from_+1_to_0": ["O1–O6 2.602 → 2.780", "O8–Hf1 2.216 → 2.369", "In2–O1 2.260 → 2.130", "In1–O1 2.286 → 2.160", "O1–Hf1 2.109 → 1.988", "O4–O6 3.727 → 3.819", "O10–Hf1 2.340 → 2.425", "Zn1–O4 2.429 → 2.344", "O4–O1 3.023 → 3.105"], "shortest_distances_between_a_vacancy's_neighbours_Å": ["O–O 2.60 → 2.78 (2.85 in the perfect crystal)", "O–O 2.85 → 2.86 (2.61 in the perfect crystal)", "O–O 3.01 → 3.00 (2.72 in the perfect crystal)", "O–O 3.02 → 3.10 (2.85 in the perfect crystal)", "O–O 3.16 → 3.20 (2.91 in the perfect crystal)", "O–O 3.47 → 3.47 (2.72 in the perfect crystal)"], "columns": "atom | place at x = 0, in Å from the defect's middle | move to x = 1, in Å | moments at x = 0 and 1, in μB | Bader charges likewise", "nearest_atoms": ["Hf1 | -0.86 0.51 1.32 | 0.10 -0.05 -0.10 | 0.01 0.00 | 2.77 2.75", "O1 | 0.87 -0.53 0.70 | 0.01 -0.03 0.05 | -0.70 0.03 | -0.86 -1.29", "O2 | -2.53 -0.57 0.76 | 0.03 -0.01 -0.01 | 0.00 0.00 | -1.33 -1.34", "O3 | -0.79 2.52 0.70 | 0.03 -0.01 -0.02 | 0.00 0.00 | -1.35 -1.36", "O4 | 0.92 -2.61 -1.49 | 0.01 -0.02 -0.07 | 0.79 0.78 | -0.78 -0.79", "O5 | 2.66 0.54 -1.67 | -0.01 -0.01 -0.01 | 0.83 0.83 | -0.76 -0.76", "O6 | -0.90 0.58 -0.85 | -0.08 0.04 -0.09 | -0.11 0.00 | -1.26 -1.33", "O7 | 0.73 1.30 2.62 | -0.01 0.06 0.04 | -0.04 0.00 | -1.32 -1.34", "O8 | -2.34 1.34 2.75 | -0.01 0.00 0.00 | 0.00 0.00 | -1.36 -1.36", "O9 | 0.88 -0.50 -3.63 | -0.01 0.01 -0.03 | 0.02 0.01 | -1.30 -1.31", "O10 | -0.80 -1.34 2.75 | -0.04 -0.04 0.05 | -0.02 0.00 | -1.35 -1.36", "Zn1 | 0.82 -2.40 -3.90 | 0.00 0.00 0.02 | 0.02 0.03 | 1.36 1.36", "In1 | 2.57 0.49 1.83 | -0.07 -0.06 -0.04 | 0.00 0.00 | 1.98 1.98", "In2 | 0.83 -2.48 1.84 | 0.02 0.08 -0.03 | 0.00 0.00 | 1.98 1.98", "O11 | 2.46 -1.45 2.74 | 0.06 -0.04 0.07 | -0.06 0.00 | -1.27 -1.31"]}, "curves_in_HSE06": {"columns": "x | Q in u½Å | the cell's energy in eV above its own minimum, of Hf_In–v_Ga(+1) | of Hf_In–v_Ga(0). Brackets mark a point that the curve leaves out, as one charge's electrons are changing their state there or before it, and a dash one that wasn't obtained.", "points": ["-1.90 | -5.72 | 2.605 | (4.471)", "-1.40 | -4.23 | 1.404 | (3.132)", "-0.93 | -2.80 | 0.606 | (2.168)", "-0.47 | -1.41 | 0.152 | (1.479)", "0.00 | 0.00 | 0.000 | 0.791", "0.25 | 0.75 | 0.041 | 0.462", "0.50 | 1.51 | 0.155 | 0.211", "0.75 | 2.26 | 0.318 | 0.054", "1.00 | 3.01 | (0.464) | 0.000", "1.41 | 4.23 | (0.675) | 0.149", "1.81 | 5.44 | – | 0.611", "2.21 | 6.65 | – | 1.412", "2.62 | 7.89 | – | 2.613"]}, "host_crystal": {"primitive_cell_Å": ["6.6346 0.0248 0.0275", "-1.6479 2.8543 0.0000", "1.6985 0.9806 8.6074"], "supercell_matrix": [[-2, -3, 1], [0, 3, -1], [-1, -3, -1]], "nearest_image_Å": 13.2, "means_over_directions_in_r²SCAN": {"optical_permittivity": 4.05, "static_permittivity": 11.9, "mean_longitudinal_optical_phonon_meV": 70}, "masses_of_one_band_and_valley_in_HSE06": {"electron": {"density_of_states": 0.25, "harmonic_mean": 0.25}, "hole": {"density_of_states": 2.1, "harmonic_mean": 1.7}}}, "notes_on_the_results": {"notes_with_values_in_HSE06_unless_they_name_another_method": ["This Hf_In–v_Ga(+1) lies 1.10 eV above the lowest that was found at that charge, and so is metastable. The level between the two charges' lowest states is at 1.52 eV from the valence band's edge.", "Hf_In–v_Ga(+1) has opposed moments, and may be a broken-symmetry stand-in for its true spin state.", "Hf_In–v_Ga(0) is never the lowest charge (a negative U), by at least 0.21 eV: +1 and -1 are equal at 1.32 eV from the valence band's edge.", "In HSE06, DD-r²SCAN and HISS Hf_In–v_Ga(0) changes its electronic state on the way to the conduction band, probably as its remaining hole hops to the carrier's atom. Its curve is extended from before that change.", "In DD-r²SCAN and HISS the carrier changes its orbital on the defect between the minima. The curves keep to one orbital, so barriers beyond that change are less sure.", "In r²SCAN the level lies outside the gap, so one of the two charges would give up its carrier to a band."]}, "run_times": ["HSE06 relaxation and search for lower electronic states in our DFT code, 4 runs (167 atoms): 39 to 72 s each on one H100.", "HSE06 in our DFT code: both charges' relaxations, the points of both curves, and the searches for lower electronic states (167 atoms): 386 s on one H100.", "HSE06 relaxation of the perfect supercell, and band edges in the primitive cell, in our DFT code (168 atoms): 20 s on one H200.", "HSE06 electron–phonon couplings with the band edges in our DFT code (167 atoms): 241 s on one H100.", "DD-r²SCAN in our DFT code: both charges' relaxations, the points of both curves, and the searches for lower electronic states (167 atoms): 507 s on one H100.", "DD-r²SCAN relaxation of the perfect supercell, and band edges in the primitive cell, in our DFT code (168 atoms): 27 s on one H200.", "HISS in our DFT code: both charges' relaxations, the points of both curves, and the searches for lower electronic states (167 atoms): 459 s on one H100.", "HISS relaxation of the perfect supercell, and band edges in the primitive cell, in our DFT code (168 atoms): 41 s on one H200.", "r²SCAN in our DFT code: both charges' relaxations, the points of both curves, and the searches for lower electronic states (167 atoms): 1,678 s on 32 vCPUs (AMD EPYC 9755).", "r²SCAN relaxation of the perfect supercell, and band edges in the primitive cell, in our DFT code (168 atoms): 18 s on 32 vCPUs (AMD EPYC)."]}